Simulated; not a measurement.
{"formula": "CsTl2NpI8", "space_group": "P-1", "property": "relaxed structure and formation energy", "method": {"name": "r²SCAN+U (U = 1 eV on Np)", "program": "dft", "known_error": "On 18 oxides and halides of Np and Pu in our tests, each left out of the fit of its elements' energies, it missed measured formation enthalpies by 0.04 eV per atom on average, but, partly against estimated enthalpies, it put some halides 0.05 to 0.27 too low."}, "notes": ["A learned potential took the relaxation's first steps, and DFT finished it. No distortion of lower symmetry was looked for, except any that an order of spins or orbitals brings, so the crystal may be unstable against one.", "The values with spin–orbit coupling rest on a further run, with no atom moved and the spins started along c. All the others leave it out.", "The hull is built from a list of measured and predicted phases of these elements, in the same method. Most of those were relaxed by a learned potential and then loosely by DFT, which in a few left the potential's cell as it was.", "The energies of the metals with a U, and of O₂, F₂ and Cl₂, each have a shift that is fitted to measured formation enthalpies.", "In our tests on halides, partly against estimated enthalpies, the method favoured trivalent Np too much, by up to 0.25 eV per atom, which bears on the energy above the hull.", "The states at the Fermi level are averaged over about 0.1 eV.", "A label such as I1 counts that element's sites, in the structure's order.", "The formation energy is relative to bcc Cs, hcp Tl, Np's fitted energy and solid I₂.", "Our list of phases has no other structure of this formula, so none was compared.", "The moments on neptunium are the spins alone, without the orbital moment, which opposes the spin and is usually as large or larger. The real moments on neptunium, and their order, may be quite different, or they may vanish.", "Neptunium has no stable isotope, so this crystal is radioactive.", "The formation energy isn't corrected for spin–orbit coupling.", "r²SCAN+U can choose the wrong magnetic order, or give one to a crystal that really has none."], "caution": "Some of these results are doubtful; see the notes after them.", "structure": {"cell": {"a": 6.707, "b": 8.263, "c": 10.244, "alpha": 88.48, "beta": 71.88, "gamma": 86.08}, "sites": [["Cs", "1a", 0, 0, 0], ["Tl", "2i", 0.3881, 0.5414, 0.311], ["Np", "1f", 0.5, 0, 0.5], ["I", "2i", 0.1755, 0.2707, 0.6144], ["I", "2i", 0.1996, 0.7542, 0.643], ["I", "2i", 0.2448, 0.4982, 0.0061], ["I", "2i", 0.3881, 0.9748, 0.2374]], "relaxed_in": "r²SCAN+U (U = 1 eV on Np)", "before_relaxation": {"source": "a calculated one from the Alexandria database", "space_group": "P-1", "cell": {"a": 6.729, "b": 8.41, "c": 10.371, "alpha": 88.74, "beta": 72.52, "gamma": 84.98}, "sites": [["Cs", "1a", 0, 0, 0], ["Tl", "2i", 0.3999, 0.5469, 0.3085], ["Np", "1f", 0.5, 0, 0.5], ["I", "2i", 0.1785, 0.2747, 0.6035], ["I", "2i", 0.2057, 0.7622, 0.643], ["I", "2i", 0.2446, 0.4996, 0.0066], ["I", "2i", 0.3893, 0.9659, 0.2406]]}}, "values": {"formation_energy_eV_per_atom": -1.035, "energy_above_hull_meV_per_atom": 28, "band_gap_eV": 0.0, "states_at_fermi_level_per_eV_per_atom": 0.05, "unenhanced_sommerfeld_coefficient_mJ_per_K2_per_mol_of_atoms": 0.12, "density_g_per_cm3": 5.53, "volume_Å3_per_atom": 44.85, "magnetic_order": "ferromagnetic", "kind_of_order_is_decided_in_this_method": false, "net_moment_μB_per_formula_unit": 3.0, "band_gap_with_spin_orbit_eV": 0.0, "states_at_fermi_level_with_spin_orbit_per_eV_per_atom": 0.06, "dimensions_of_bonding": 3, "is_polar": false, "nearest_neighbours_Å": {"Np–I": 2.98, "I–I": 3.32, "Tl–I": 3.42, "Cs–I": 4.03}, "neighbours": {"Cs": "12 I at 4.03 to 4.54 Å [distorted CsI₁₂ icosahedron]", "Tl": "8 I at 3.42 to 3.84 Å", "Np": "6 I (2 at 2.98, 2 at 3.00 and 2 at 3.02 Å) [NpI₆ octahedron, angles 86 to 94°]", "I1": "1 Np at 3.00 Å, 3 Tl (1 at 3.69, 1 at 3.74 and 1 at 3.84 Å) and 1 Cs at 4.36 Å", "I2": "1 Np at 2.98 Å, 2 Tl at 3.69 and 3.70 Å and 1 Cs at 4.03 Å", "I3": "2 I at 3.32 and 3.39 Å, 2 Tl at 3.42 and 3.57 Å and 2 Cs at 4.36 and 4.54 Å", "I4": "1 Np at 3.02 Å, 1 Tl at 3.64 Å and 2 Cs at 4.07 and 4.08 Å"}, "lowest_mixture_of_other_formulas": [{"formula": "Tl2NpI6", "space_group": "P2_1/c", "share_of_atoms": 0.375, "formation_energy_eV_per_atom": -0.995, "structure_is_from": "Alexandria"}, {"formula": "Cs2NpI6", "space_group": "Fm-3m", "share_of_atoms": 0.375, "formation_energy_eV_per_atom": -1.495, "structure_is_by_analogy": true}, {"formula": "TlI3", "space_group": "Pnma", "share_of_atoms": 0.167, "formation_energy_eV_per_atom": -0.398, "structure_is_from": "the Materials Project"}, {"formula": "TlI", "space_group": "Cmcm", "share_of_atoms": 0.083, "formation_energy_eV_per_atom": -0.754, "structure_is_from": "the Materials Project"}], "energy_above_that_mixture_meV_per_atom": 28}, "notes_on_the_results": {"notes": ["Through its 8 I, Tl shares faces with 1 Tl and 1 Np, edges with 2 Tl and 1 Np, and corners with 2 Tl and 1 Np. Through its 6 I, Np shares faces with 2 Tl, edges with 2 Tl, and corners with 2 Tl. That count leaves out Cs.", "The magnetic order is undecided, since the states that were compared may fill their orbitals differently.", "Occupations of the f shells' natural orbitals, out of 1 for each spin, with U = 1 eV on Np: Np, majority 1.00 × 3, 0.21, 0.20, 0.17, 0.00 and minority 0.09 × 2, 0.08, 0.02 × 3, 0.00. These 5f orbitals are found without spin–orbit coupling, which would mix them, so the real states are combinations of them.", "The electrons with a U may settle in several states, and this is the lowest that a search found in this cell.", "The crystal comes out as a metal with its U, which suits insulators: a U favours moments, and an order of charges or orbitals that would open a gap can be missed."]}, "run_times": {"relaxation_and_ground_state": ["The learned potential PET-OMat, first guess at the structure, which DFT may not use (12 atoms): 7 s on 4 vCPUs (AMD EPYC).", "r²SCAN+U single point, 14 runs (spin-polarised): from 20 s (12 atoms, 48 k-points, light settings) to 2.5 min (24 atoms, 24 k-points, light settings) on 16 vCPUs, summing to 18 min.", "r²SCAN+U single point (24 atoms, 48 k-points, spin-polarised): 23 min on 32 vCPUs (Intel Xeon).", "r²SCAN+U single point, 2 runs (12 atoms, 12 k-points, spin-polarised, light settings): 52 to 54 s each on 4 vCPUs (Intel Xeon).", "r²SCAN+U search for the lowest filling of the orbitals, 2 runs (12 atoms, 8 k-points, spin-polarised, light settings): 67 s to 11 min each on 4 vCPUs (Intel Xeon).", "r²SCAN+U relaxation, 4 runs (spin-polarised): from 4.9 min (12 atoms, 90 k-points, 9 steps) to 24 min (24 atoms, 48 k-points, 3 steps) on 16 vCPUs, summing to 51 min.", "r²SCAN+U relaxation, 2 runs (24 atoms, spin-polarised): 32 min (18 k-points, 6 steps) and 47 min (48 k-points, 3 steps) on 32 vCPUs (Intel Xeon).", "r²SCAN+U single point with band energies (12 atoms, 196 k-points, bands at 250 k-points, spin-polarised): 7.3 min on 16 vCPUs (Intel Xeon).", "r²SCAN+U single point with density of states (12 atoms, 45 k-points, 360-point k-mesh for the density of states, spin-polarised): 57 s on 16 vCPUs (AMD EPYC).", "r²SCAN+U+SOC single point with density of states (12 atoms, 45 k-points, 360-point k-mesh for the density of states): 9.0 min on 16 vCPUs (AMD EPYC).", "Together these used 78 vCPU-hours."]}}